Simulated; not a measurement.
{"material": "amorphous SiO₂/largely crystalline HfO₂ with an oxide layer of 75% Yb and 25% Mg", "family": "dipole layers between amorphous silica and largely crystalline hafnia", "design": {"dopant": "Mg", "codopant": "Yb", "share": 75}, "added_cations_1e14_per_cm2": {"Mg": 1.81, "Yb": 5.44}, "method": "Learned potentials made this structure. NEP89 quenched the two films, and PET-MAD relaxed them, and then, with every mass set to 25 u, melted the middle of the stack at 5000 K, held it at 3200 K for 4.5 ps, cooled it to 1400 K in 9 ps and then to 100 K, and relaxed it. r²SCAN in VASP at 420 eV (PAW, Γ point, dipole correction) then relaxed it for up to 12 steps, towards 0.12 eV/Å. Atoms tagged 0 stayed where the potentials put them, and those tagged 2 moved as one body. A threshold shift is the vacuum step of a blank, which is the same stack with a layer of HfO₂, less this stack's. The learned potential is poor for open 4f shells, so it melted Lu in place of Yb, and only the DFT relaxation tells the two apart. There Yb is trivalent, with its 4f electrons held in the core, so their levels are left out of the gap. Our DFT code has no PAW file of Eu, Gd or Yb with 4f in the core, so VASP calculated these cells. The undoped ones are our DFT code's.", "check_against_measurements": "This method missed its check: for six elements, differences between mean shifts were 0.32 V off, where 0.25 was allowed and predicting no change gives 0.44. That supports a large change's direction, and not its size. The other quantities are unchecked. No measured shift was compared for Yb.", "limits": "There is no silicon channel, gate metal or fixed charge, and the layer was put at the interface by hand. The potentials have no explicit long-range electrostatics. PET-MAD's energies favour large dipoles more than r²SCAN's do, so it probably exaggerates differences between layers. The slab's free faces can set its gap. The melt's height is fixed by an assumed volume for each oxide, which the added thickness mostly repeats.", "note": "This is one small glass. Its step scatters from glass to glass by 0.6 to 1.2 V, depending on the layer, so only the mean of many is a prediction. A state's shares are of its weight inside VASP's PAW spheres, and another division would give other shares.", "zero_of_the_shifts": "The blank only adds HfO₂ to HfO₂, which should shift nothing, yet its vacuum step lies 0.26 ± 0.05 V from that of the stack with no layer, for an unknown cause. So the zero of these shifts is unsure by about that much, and those from the blank were mostly more negative than the measured ones.", "threshold_shift_of_all_cells_V": {"mean": -0.277, "standard_error": 0.067, "cells": 126, "mean_from_the_stack_with_no_layer": -0.003}, "r2SCAN": {"vacuum_step_hafnia_less_silica_eV": -1.528, "slab_gap_eV": 3.546, "highest_filled_state_shares": {"Si": 0.01, "O": 0.98, "Hf": 0.0, "Mg": 0.01, "Yb": 0.0}, "lowest_empty_state_shares": {"Si": 0.01, "O": 0.14, "Hf": 0.82, "Mg": 0.0, "Yb": 0.04}, "threshold_shift_V": 0.132, "largest_force_left_eV_per_angstrom": 0.666, "dopants": {"Mg": {"effective_coordination_number": 4.07, "oxygen_bond_angstrom": 1.981, "share_of_its_oxygens_on_Si": 0.56, "share_of_its_oxygens_on_Hf": 0.56}, "Yb": {"effective_coordination_number": 4.87, "oxygen_bond_angstrom": 2.162, "share_of_its_oxygens_on_Si": 0.62, "share_of_its_oxygens_on_Hf": 0.46}}, "Si_O_Si_bridges": 38, "oxygens_on_one_Si": 20, "O_O_bonds": 0}, "structure_from_the_learned_potentials": {"cell_angstrom": [10.5, 10.5, 28.0], "elements": "Si O O Si O O O O O O O O O O Si O O O O Si O Si O Si O O O Si O O Si O Si Si O O O O O Si O O Si Si Si Si Si O O O O O O Si Si O O O Si Si Si Si O O O O O O Si Si O O O O Hf O O Hf Hf O O Hf O O O O O Hf Hf O O Hf Hf O O Hf O O O O O Hf O O O Hf Hf Hf O O Hf O O O Hf O O O O O O O O Hf O Hf Hf Hf Hf O O O O O O O O Hf Hf Hf Hf O O O O Mg O O Yb Mg Yb O Yb O O O O Yb O Yb Yb O O", "tags": "1001111100110100100000001010110110011001000101000001100100111100111110012212212222211111122211212111212122211212122211221122112121112212122211111111111111111111111", "positions_angstrom": [[5.7, 4.814, 9.546], [6.033, 1.217, 6.047], [3.886, 8.082, 8.363], [1.394, 6.217, 13.209], [1.661, 2.452, 12.384], [9.707, 7.887, 10.732], [10.275, 0.545, 9.406], [7.298, 4.392, 9.58], [4.447, 2.524, 7.774], [1.002, 2.716, 5.01], [0.215, 2.438, 14.646], [7.188, 1.777, 10.229], [8.086, 0.843, 7.733], [1.47, 7.643, 9.505], [3.244, 1.565, 8.303], [6.092, 9.52, 7.579], [1.257, 4.735, 13.852], [9.304, 9.105, 7.782], [6.905, 5.936, 5.776], [1.547, 9.244, 5.614], [5.449, 5.414, 8.026], [9.769, 4.477, 8.243], [0.288, 3.91, 7.143], [2.596, 6.413, 5.737], [9.249, 8.493, 17.333], [10.462, 9.365, 5.335], [8.172, 9.827, 10.154], [6.982, 0.121, 6.749], [0.692, 6.171, 11.757], [4.779, 3.598, 9.978], [2.14, 1.703, 5.625], [6.706, 3.797, 12.278], [8.924, 9.109, 11.442], [4.805, 9.402, 8.55], [7.857, 9.764, 5.681], [9.382, 3.132, 9.098], [0.742, 7.227, 14.413], [8.753, 5.523, 7.553], [1.642, 5.239, 5.139], [1.517, 3.135, 13.877], [5.622, 3.816, 5.874], [9.032, 7.354, 5.718], [8.516, 5.862, 5.989], [8.136, 3.361, 12.913], [4.952, 2.414, 6.223], [5.519, 4.961, 12.293], [9.152, 8.893, 6.146], [4.192, 6.049, 5.718], [2.104, 0.169, 5.073], [2.278, 7.878, 5.032], [9.487, 4.816, 5.128], [2.545, 1.934, 9.742], [0.942, 1.561, 17.352], [5.515, 5.344, 6.39], [2.284, 7.912, 8.114], [5.219, 9.533, 10.061], [2.138, 6.531, 7.292], [2.01, 1.713, 7.261], [8.97, 10.376, 8.77], [1.354, 8.511, 15.241], [0.33, 6.79, 10.301], [8.028, 3.072, 10.132], [3.814, 0.082, 8.141], [1.738, 9.137, 7.218], [10.446, 5.465, 9.403], [8.697, 4.437, 13.917], [5.592, 5.805, 10.875], [9.042, 3.132, 11.516], [7.263, 8.584, 14.01], [0.465, 4.179, 5.553], [3.65, 2.209, 5.276], [7.736, 8.581, 12.423], [7.445, 10.144, 22.923], [2.197, 3.133, 22.941], [7.805, 8.421, 18.825], [2.197, 10.138, 22.928], [4.64, 6.63, 22.99], [2.315, 8.202, 18.774], [6.069, 3.133, 21.449], [9.884, 3.137, 22.987], [7.444, 3.141, 22.917], [0.824, 10.139, 21.457], [9.886, 6.64, 22.981], [8.918, 3.001, 18.419], [3.908, 0.632, 18.461], [9.202, 1.168, 16.284], [6.465, 3.17, 19.364], [4.146, 3.769, 16.036], [7.639, 4.779, 18.709], [2.196, 6.64, 22.939], [4.64, 3.128, 22.985], [0.826, 3.14, 21.466], [2.148, 4.814, 18.804], [1.171, 3.181, 19.45], [10.209, 4.888, 21.171], [5.28, 10.198, 17.452], [2.233, 8.386, 20.977], [9.754, 10.204, 12.373], [6.382, 10.099, 19.318], [2.868, 6.735, 12.96], [7.481, 8.388, 20.972], [10.253, 10.245, 17.397], [10.208, 8.389, 21.165], [0.989, 6.647, 19.167], [2.236, 4.891, 20.984], [8.739, 8.388, 22.554], [3.489, 1.381, 22.562], [7.617, 1.489, 18.903], [3.363, 3.381, 17.925], [7.483, 4.896, 20.968], [2.278, 1.547, 18.826], [4.64, 10.131, 22.987], [6.411, 8.37, 17.34], [9.886, 10.138, 22.98], [8.736, 1.388, 22.551], [7.48, 1.389, 20.965], [3.484, 6.396, 18.894], [6.278, 6.708, 19.383], [10.208, 1.392, 21.167], [4.953, 1.382, 21.166], [1.266, 10.048, 19.045], [0.352, 9.816, 15.248], [4.958, 4.884, 21.174], [3.488, 8.38, 22.563], [6.321, 5.24, 17.271], [5.112, 6.801, 17.768], [8.736, 4.888, 22.554], [9.486, 0.586, 14.229], [6.07, 10.134, 21.454], [0.936, 4.656, 17.184], [5.905, 3.353, 15.378], [1.318, 8.132, 16.878], [2.233, 1.393, 20.977], [4.956, 8.382, 21.172], [7.832, 10.008, 14.621], [7.446, 6.64, 22.933], [8.942, 10.388, 18.907], [0.827, 6.639, 21.462], [6.075, 6.634, 21.46], [3.492, 4.882, 22.567], [10.114, 3.096, 16.716], [8.729, 6.511, 18.882], [4.921, 0.939, 12.283], [3.904, 8.554, 17.624], [8.867, 4.825, 16.722], [6.692, 1.522, 15.305], [8.005, 1.924, 13.697], [5.866, 5.907, 13.565], [0.505, 2.102, 10.453], [6.298, 0.255, 10.932], [4.222, 10.317, 13.86], [5.606, 8.73, 13.931], [3.843, 2.555, 11.469], [2.828, 8.876, 14.721], [7.706, 7.345, 14.903], [2.828, 2.885, 14.832], [6.689, 1.164, 17.239], [7.287, 5.289, 15.185], [4.141, 4.228, 12.646], [10.136, 6.525, 17.302], [4.278, 7.062, 14.321], [4.963, 0.49, 15.595], [4.085, 5.8, 16.069]]}, "structure_after_r2SCAN": {"cell_angstrom": [10.5, 10.5, 28.0], "elements": "Si O O Si O O O O O O O O O O Si O O O O Si O Si O Si O O O Si O O Si O Si Si O O O O O Si O O Si Si Si Si Si O O O O O O Si Si O O O Si Si Si Si O O O O O O Si Si O O O O Hf O O Hf Hf O O Hf O O O O O Hf Hf O O Hf Hf O O Hf O O O O O Hf O O O Hf Hf Hf O O Hf O O O Hf O O O O O O O O Hf O Hf Hf Hf Hf O O O O O O O O Hf Hf Hf Hf O O O O Mg O O Yb Mg Yb O Yb O O O O Yb O Yb Yb O O", "tags": "1001111100110100100000001010110110011001000101000001100100111100111110012212212222211111122211212111212122211212122211221122112121112212122211111111111111111111111", "positions_angstrom": [[5.707, 4.84, 9.524], [6.033, 1.217, 6.047], [3.886, 8.082, 8.363], [1.742, 6.113, 13.116], [1.632, 2.588, 12.044], [9.743, 7.774, 10.894], [10.358, 0.609, 9.266], [7.255, 4.288, 9.469], [4.447, 2.524, 7.774], [1.002, 2.716, 5.01], [0.501, 2.423, 14.478], [7.139, 1.702, 10.165], [8.086, 0.843, 7.733], [1.429, 7.635, 9.486], [3.244, 1.565, 8.303], [6.092, 9.52, 7.579], [1.786, 4.636, 13.832], [9.304, 9.105, 7.782], [6.905, 5.936, 5.776], [1.547, 9.244, 5.614], [5.449, 5.414, 8.026], [9.769, 4.477, 8.243], [0.288, 3.91, 7.143], [2.596, 6.413, 5.737], [9.862, 8.472, 16.824], [10.462, 9.365, 5.335], [8.329, 9.837, 10.088], [6.982, 0.121, 6.749], [0.956, 6.069, 11.725], [4.692, 3.722, 10.012], [2.14, 1.703, 5.625], [6.996, 3.946, 12.181], [9.037, 9.153, 11.398], [4.805, 9.402, 8.55], [7.857, 9.764, 5.681], [9.308, 3.065, 8.885], [1.043, 7.131, 14.322], [8.753, 5.523, 7.553], [1.642, 5.239, 5.139], [1.732, 3.021, 13.601], [5.622, 3.816, 5.874], [9.032, 7.354, 5.718], [8.516, 5.862, 5.989], [8.461, 3.449, 12.668], [4.952, 2.414, 6.223], [5.798, 5.072, 12.278], [9.152, 8.893, 6.146], [4.192, 6.049, 5.718], [2.104, 0.169, 5.073], [2.278, 7.878, 5.032], [9.487, 4.816, 5.128], [2.651, 1.916, 9.759], [1.688, 1.442, 16.844], [5.515, 5.344, 6.39], [2.284, 7.912, 8.114], [5.248, 9.525, 10.055], [2.138, 6.531, 7.292], [2.01, 1.713, 7.261], [9.04, 10.41, 8.705], [1.636, 8.584, 14.862], [0.386, 6.724, 10.346], [8.005, 2.966, 9.957], [3.814, 0.082, 8.141], [1.738, 9.137, 7.218], [10.451, 5.373, 9.467], [9.212, 4.601, 13.421], [5.705, 5.84, 10.845], [9.15, 3.026, 11.234], [7.419, 8.853, 13.916], [0.465, 4.179, 5.553], [3.65, 2.209, 5.276], [7.674, 8.94, 12.287], [8.221, 10.15, 22.315], [2.973, 3.139, 22.332], [8.48, 8.378, 18.29], [2.974, 10.143, 22.32], [5.417, 6.636, 22.381], [3.135, 8.359, 18.201], [6.846, 3.139, 20.841], [10.661, 3.142, 22.378], [8.221, 3.146, 22.308], [1.601, 10.144, 20.848], [10.662, 6.646, 22.372], [9.668, 3.077, 18.17], [4.277, -0.058, 18.149], [9.71, 1.213, 16.294], [7.191, 3.166, 18.772], [4.533, 3.703, 15.144], [8.355, 4.798, 18.214], [2.973, 6.646, 22.331], [5.417, 3.134, 22.376], [1.603, 3.145, 20.857], [2.988, 4.847, 18.216], [1.962, 3.179, 18.823], [10.986, 4.893, 20.563], [5.858, 10.118, 17.01], [3.01, 8.391, 20.369], [9.903, 10.208, 12.321], [7.027, 10.125, 18.754], [3.201, 6.64, 12.872], [8.258, 8.393, 20.364], [10.915, 10.19, 17.11], [10.984, 8.395, 20.557], [1.817, 6.71, 18.568], [3.012, 4.896, 20.376], [9.516, 8.394, 21.946], [4.265, 1.386, 21.954], [8.355, 1.445, 18.264], [4.007, 3.247, 17.291], [8.259, 4.901, 20.359], [3.095, 1.558, 18.198], [5.416, 10.136, 22.379], [7.011, 8.39, 16.888], [10.662, 10.144, 22.371], [9.512, 1.394, 21.942], [8.256, 1.394, 20.357], [4.264, 6.468, 18.446], [7.02, 6.688, 18.818], [10.985, 1.397, 20.558], [5.73, 1.387, 20.557], [1.81, 10.007, 18.649], [0.647, 9.872, 14.869], [5.735, 4.89, 20.566], [4.265, 8.386, 21.954], [7.079, 5.319, 16.736], [5.79, 6.744, 17.231], [9.513, 4.893, 21.946], [9.741, 0.667, 14.125], [6.847, 10.14, 20.846], [1.668, 4.686, 16.708], [6.377, 3.51, 14.943], [1.874, 8.372, 16.486], [3.009, 1.398, 20.369], [5.733, 8.387, 20.563], [8.023, 10.253, 14.556], [8.223, 6.645, 22.325], [9.558, 10.261, 18.546], [1.604, 6.644, 20.854], [6.852, 6.64, 20.851], [4.268, 4.887, 21.959], [10.815, 3.119, 16.555], [9.471, 6.51, 18.409], [5.124, 1.049, 12.212], [4.535, 8.359, 16.691], [9.577, 4.794, 16.284], [6.933, 1.632, 14.941], [8.38, 2.081, 13.551], [6.183, 6.151, 13.416], [0.581, 2.258, 10.172], [6.436, 0.116, 10.972], [4.219, 10.667, 13.795], [5.793, 9.051, 14.044], [3.931, 2.588, 11.479], [2.998, 8.969, 14.154], [8.089, 7.564, 14.542], [3.148, 2.339, 14.147], [7.155, 1.167, 16.792], [7.895, 5.479, 14.766], [4.551, 4.191, 12.91], [10.879, 6.55, 16.848], [4.551, 7.288, 14.251], [5.11, 0.853, 15.49], [4.516, 5.634, 15.726]]}, "run_times": ["melt and quench of 2 cells with the learned potential PET-MAD, 64 runs (163 atoms): 2,110 to 5,695 s each on 4 vCPUs (AMD EPYC, Intel Xeon).", "r²SCAN relaxation in VASP, 128 runs (163 atoms): 940 to 15,876 s each on 16 vCPUs (AMD EPYC, Intel Xeon).", "HSE06 single point in VASP, 4 runs (163 atoms): 1,570 to 2,206 s each on 16 vCPUs (AMD EPYC)."]}